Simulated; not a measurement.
{"formula": "Cu2Te2Se5", "space_group": "C2/m", "property": "optical response and colour of a metal", "method": {"name": "r²SCAN+rVV10", "program": "dft", "known_error": "In our tests on 21 metals, its reflectance near 633 nm missed the measured one by 4 percentage points in the median, but by 19 to 28 in copper, TiN and AuAl₂, and in an earlier test by 38 in VN."}, "notes": ["The spectrum is that of independent particles, without local fields or spin–orbit coupling. The free electrons' damping isn't calculated, but taken as 0.1 eV. The transitions between bands are smeared by 0.1 eV, and their lifetimes, which would smooth peaks and dips, are left out.", "A reflectance is a flat surface's at normal incidence, and the colour is that of its mirror reflection in daylight. They and ε are means over polarisations. The film is free-standing and has that mean ε, and the sunlight is AM1.5G. The sphere is far smaller than the wavelength, and a value for a range is a mean over photon energy.", "r²SCAN+rVV10 puts the filled d bands of Cu too high, so any transitions from them begin too low, in a true metal by some tenths of an eV. Local fields would change ε most for light polarised perpendicular to its layers.", "The remaining notes are on the crystal's structure and ground state.", "r²SCAN+rVV10 puts Cu's and Ag's filled d levels too high, so such a compound's gap is typically 0.6 to 1.1 eV too narrow, and can close."], "structure": {"cell": {"a": 17.774, "b": 4.037, "c": 6.422, "beta": 99.38}, "sites": [["Cu", "4i", 0.1286, 0, 0.8849], ["Te", "4i", 0.4232, 0, 0.6913], ["Se", "2a", 0, 0, 0], ["Se", "4i", 0.1525, 0, 0.5424], ["Se", "4i", 0.324, 0, 0.9368]], "relaxed_in": "r²SCAN+rVV10", "starting_structure": "a calculated one from the Alexandria database"}, "values": {"unscreened_plasma_energy_of_free_electrons_eV": null, "polarisation_of_plasmon_and_onset": "none, as they are those of the mean ε", "lowest_plasmon_eV": null, "interband_onset_eV": null, "reflectance_percent": {"450 nm": 49, "550 nm": 51, "633 nm": 51, "650 nm": 51}, "permittivity_at_633_nm": {"ε1": 3.6, "ε2": 25}, "interband_ε2": {"0.5 eV": 27, "0.75 eV": 21, "1 eV": 22, "1.25 eV": 18, "1.5 eV": 20, "2 eV": 24, "3 eV": 10, "5 eV": 5.5}, "colour_CIELAB": {"L*": 76, "a*": 1, "b*": 2, "C*": 2}, "sunlight_absorbed_by_an_opaque_piece_percent": 51, "daylight_through_a_10_nm_film_percent": 24, "width_of_hyperbolic_range_eV": 0.0, "absorption_of_a_small_sphere_in_water_um2_per_um3": {"400 to 700 nm": 14, "700 to 1350 nm": 4.2}, "mean_interband_ε2_from_800_to_2500_nm": 21}, "ground_state": {"method": "r²SCAN+rVV10", "program": "dft", "energy_above_hull_meV_per_atom": 99, "magnetic_order": "none"}, "notes_on_the_results": {"notes": ["In this method it is a semimetal, whose few free carriers depend on how the Fermi level is smeared. Their plasma energy comes out about 1.0 eV (1.3 along b, 1.0 at 25° from a and 0.7 at 16° from c), which is too rough to count as a value, and the plasmon gets none either.", "Up to 8 eV, the mean ε₂ of the transitions between bands has local peaks of 25 at 1.9 eV and 6.3 at 5.8 eV. It is already over 1 at 0.3 eV, the lowest energy that is looked at, so no onset is given.", "At 633 nm, by axis, ε is 0.46 + 32i along b, 4.1 + 29i at 33° from a and 6.3 + 14i at 24° from c. Depending on the polarisation, the reflectance runs from 33 to 61%, a contrast of 28 points.", "Between 0.5 and 5 eV, a small sphere of it in water absorbs with its most prominent peak at 4.54 eV, where its cross-section for each volume is 82 μm² per μm³ and ε is −2.5 + 3.1i for the polarisation that absorbs most. The sphere's plasmon needs ε₁ near −3.5 and a small ε₂.", "From 1.97 eV to 5.07 eV, ε₁ is negative for one polarisation and positive for another, and that is the widest of several such stretches. But to count as hyperbolic it has to be larger in size than ε₂ in both, and no such range is 0.05 eV wide. Within that stretch it comes nearest at 4.40 eV, where ε is −3.3 + 3.6i at 40° from c and 7.1 + 5.1i at 30° from a."]}, "run_times": {"this_property": ["r²SCAN+rVV10 single point with independent-particle optics (9 atoms, 288 k-points, 144-point k-mesh for the optics, 140 bands, k·p interpolation between the k-points): 34 s on 16 vCPUs (AMD EPYC)."]}}